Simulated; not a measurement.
{"material": "amorphous Sn₆₅In₂₄Zn₁₁ oxide", "nominal_atomic_percent": {"In": 8.66, "O": 63.9, "Sn": 23.47, "Zn": 3.97}, "how_its_cells_were_made": "The learned potential PET-MAD-S 1.6 cooled 6 melts of about 99 atoms (starting temperature 3500 to 3900 K) at 76 to 260 K/ps, with its pressure corrected to DFT's, to 45% of their starting temperature, and then to 300 K in a few ps. VASP, in r²SCAN+rVV10 without spin, then relaxed each glass's atoms and volume at 0 K. Springs kept the hot anions from pairing. So fast a quench leaves more disorder than a real glass has, and the composition may really crystallise or unmix.", "cell": "Number 1 of 6. One cell's values scatter about the glass's.", "atoms_in_the_cell": {"In": 8, "O": 62, "Sn": 23, "Zn": 4}, "structure": {"method": "A learned potential's quench, last relaxed in r²SCAN+rVV10 by our DFT code.", "cubic_cell_side_angstrom": 10.619, "positions_angstrom": {"In": [[1.18, 6.27, 10.58], [7.04, 6.73, 0.2], [4.24, 6.96, 8.57], [3.13, 3.42, 8.62], [1.2, 5.74, 6.55], [2.38, 0.94, 5.5], [10.06, 9.67, 0.06], [4.51, 1.17, 1.45]], "O": [[1.06, 6.56, 2.03], [1.61, 2.72, 4.87], [3.56, 8.72, 7.75], [2.46, 5.58, 4.78], [7.84, 3.73, 3.79], [8.23, 3.16, 8.83], [9.44, 1.36, 6.53], [7.73, 3.24, 0.98], [7.84, 8.38, 8.12], [5.63, 8.17, 9.83], [8.0, 0.66, 3.73], [3.28, 0.54, 3.56], [9.08, 0.48, 1.39], [4.86, 2.74, 3.0], [5.97, 7.96, 1.81], [10.19, 4.48, 6.17], [8.65, 6.26, 1.42], [9.05, 9.22, 5.93], [10.36, 2.91, 2.53], [5.32, 5.41, 9.72], [1.0, 2.91, 7.94], [8.82, 0.21, 9.26], [9.71, 5.48, 3.56], [7.99, 8.83, 0.35], [0.26, 5.58, 8.57], [6.55, 1.64, 5.72], [10.4, 2.18, 10.26], [0.54, 7.68, 7.12], [2.01, 1.23, 1.34], [2.4, 4.4, 10.34], [4.48, 7.55, 4.38], [4.18, 0.08, 6.0], [4.22, 2.85, 5.66], [5.55, 10.34, 2.71], [5.26, 3.2, 8.13], [4.38, 2.74, 0.12], [3.12, 5.37, 7.47], [8.06, 5.83, 9.15], [6.47, 0.16, 7.84], [3.85, 6.33, 2.01], [2.92, 7.37, 10.19], [0.34, 9.1, 1.84], [6.6, 0.55, 0.31], [3.38, 1.32, 8.19], [10.35, 7.72, 9.99], [5.77, 6.55, 7.1], [7.17, 6.56, 4.52], [8.72, 6.56, 6.54], [10.48, 4.57, 0.42], [3.83, 10.16, 0.01], [2.41, 8.92, 4.75], [4.96, 4.91, 4.33], [7.08, 4.23, 6.27], [8.46, 8.6, 3.18], [0.41, 7.54, 4.34], [0.96, 10.44, 9.49], [6.14, 5.19, 1.65], [3.06, 8.8, 2.33], [0.48, 0.15, 4.18], [2.61, 3.95, 2.2], [6.43, 9.39, 5.31], [1.27, 10.48, 6.89]], "Sn": [[7.47, 9.94, 2.14], [1.15, 3.02, 1.08], [6.71, 4.58, 8.24], [1.7, 10.32, 2.61], [7.98, 0.25, 5.68], [10.14, 3.8, 9.04], [2.74, 10.1, 8.81], [8.56, 5.1, 5.16], [6.08, 3.17, 4.57], [8.94, 4.34, 2.04], [3.19, 3.66, 4.07], [4.51, 9.61, 4.37], [2.37, 7.18, 3.48], [5.13, 1.44, 7.14], [4.31, 4.54, 0.91], [7.2, 7.81, 6.2], [5.71, 6.45, 3.15], [8.32, 1.74, 10.53], [0.46, 9.08, 5.63], [4.22, 8.32, 0.78], [9.5, 7.15, 8.3], [9.88, 7.36, 2.66], [6.99, 9.73, 9.41]], "Zn": [[9.72, 1.24, 3.17], [10.5, 0.76, 8.11], [0.07, 2.68, 6.02], [4.33, 5.9, 5.9]]}}, "density": {"method": "The volume that VASP's r²SCAN+rVV10 gave after the learned potential's quench.", "known_error": "It was 4% from the measured density (root mean square) in 45 oxide glasses and dense films.", "g_per_cm3": 6.8}, "thermal_conductivity": {"method": "Calculated by the harmonic theory of Allen and Feldman, in r²SCAN+rVV10 without spin, by our plane-wave PAW DFT code. That relaxed the cell's atoms again at its volume, to 0.003 eV/Å, and found its force constants by perturbation theory, at 500 eV and Γ. They were interpolated to 4×4×4 wavevectors, with the long-ranged forces of the Born charges. A mode's diffusivity sums its couplings to the others by the heat flux, and we gave that sum's delta function a Gaussian's standard deviation of 1.1 meV, which is four spacings of the lower half of the modes. The modes have Bose–Einstein statistics, and the structure is frozen at every temperature. Anharmonicity, the long free paths of sound waves, any electrons' heat and a film's interfaces are left out.", "known_error": "It usually reads low, and it failed its check on films. For about 55 bulk oxide glasses at room temperature, it gave a median 0.8 of the measured value, and 0.65 to 1.1 for eight in ten. About a quarter of those were measured as diffusivities, which we multiplied by our own heat capacities. For 19 oxide and nitride films the median was 0.8 too, but that range was 0.5 to 1.6, and it predicted the changes between one laboratory's films no better than assuming none. In–Zn and In–Ga–Zn oxides read 0.45 to 0.75, and no oxide of Hf or Zr could be checked. Other temperatures are nearly unchecked, and the cold values can be much lower still, as Si₃N₄'s was at 100 K.", "at_300_k_w_per_m_k": 0.845, "along_x_y_and_z_at_300_k_w_per_m_k": [0.831, 0.85, 0.854], "by_temperature_w_per_m_k": {"100 K": 0.459, "150 K": 0.614, "200 K": 0.72, "250 K": 0.794, "300 K": 0.845, "400 K": 0.908, "500 K": 0.941, "600 K": 0.961}}, "dielectric_response": {"method": "Perturbation theory in r²SCAN+rVV10 by our DFT code, on a shifted 2×2×2 mesh, with the ions' part from the harmonic modes at Γ. One soft mode can dominate that part in a cell.", "known_error": "These weren't themselves checked against measurements. In 356 oxide cells both constants were a median 2% above those of a method in VASP, whose static constant erred by about 25% against measured oxides. That one was 1.6 to 1.8 times too high for five of nine films with much La or Zr, and only 0.4 to 0.6 of the four highest measured constants, those of Nb₂O₅, SrTa₂O₆, LaLuO₃ and a bismuth borate.", "electronic_dielectric_constant": 4.49, "static_dielectric_constant": 19.6, "mean_born_charges_e": {"In": 3.42, "O": -2.12, "Sn": 4.13, "Zn": 2.21}}, "notes_on_the_results": {"remarks": ["1 of the 6 melts showed Bragg peaks at first, and ended amorphous only when cooled again, faster."]}, "run_times": ["r²SCAN+rVV10 relaxation, perturbation theory with a field and Allen–Feldman sums in our DFT code (97 atoms): 674 s on 16 vCPUs (AMD EPYC)."]}